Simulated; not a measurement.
{"material": "amorphous Al₆₈Ti₂₀Si₁₂ oxide", "family": "silicate glasses and oxynitrides", "design": {"base": "Al", "second": "Ti", "second_percent": 20, "third": "Si", "third_percent": 12, "fourth": null, "fourth_percent": 0, "nitrogen": 0}, "nominal_atomic_percent": {"Al": 25.56, "O": 62.41, "Si": 4.51, "Ti": 7.52}, "method": "One cell of this glass, which learned potentials quenched from the melt and DFT then relaxed. One cell's values scatter about the glass's. Springs kept the hot anions from pairing. So fast a quench leaves more disorder than a real glass has, and the composition may really crystallise or unmix. VASP then calculated the cells in r²SCAN+rVV10 at one k-point, without spin. A cell counts as relaxed if no force is over 0.15 eV/Å. A learned potential proposes how the ions follow a strain or a field, and directions in which it slides are pinned. That can leave one cell's modulus a fifth too high. The moduli are Voigt's averages, an upper bound. Neighbours are counted within 1.32 times the cation's usual distance to its three nearest anions, and their means are over the cations. The mean bond length averages each kind of bond's median. The formation energy is from the elements' crystals and molecules, whose runs had their own cutoff and k-meshes, with no correction. The electrons' responses are plain r²SCAN's. The spectrum is of independent electrons on a finer mesh, with the empty bands raised by HSE06's shift. Tauc's line is fitted where α is 30,000 to 200,000 per cm, and no gap is given where it ends well below the cells' lowest transitions. The index is at 633 nm, from ε∞ in a finite field, with that spectrum's dispersion.", "check_against_measurements": {"summary": "Against measurements on dense films and bulk glasses of oxides and oxynitrides, this method's mean error, and its root-mean-square error in a change, were: density 1% low and 5% (45 cases); Young's modulus 18% low and 21% (29 cases); index 1% high and 3% (34 cases); dielectric constant κ 3% low and 37% (76 cases); Tauc gap 13% low and 23% (31 cases, and 1 with no value). Over amorphous materials of all sorts, they were 1% high and 2% for 50 bond lengths, and 1% high and 13% for 53 coordination numbers. No formation energy or thermal conductivity was compared.", "properties": {"density": {"bar": "met", "least_change_taken_as_resolved": "12%"}, "Young's modulus": {"bar": "missed, with an error in a change of 21% (23% among films), against a bar of 11% and 64% for predicting no change", "least_change_taken_as_resolved": "26%"}, "refractive index": {"bar": "missed, with an error in a change of 4.1% among films, against a bar of 3.5% and 19% for predicting no change", "least_change_taken_as_resolved": "7%"}, "dielectric constant κ": {"bar": "missed, with an error in a change of 37% (45% among films), against a bar of 15% and 90% for predicting no change", "least_change_taken_as_resolved": "45%"}, "Tauc gap": {"bar": "missed, with an error in a change of 23%, against a bar of 9% and 39% for predicting no change", "least_change_taken_as_resolved": "26%"}, "mean bond length": {"bar": "missed, with an error in a change of 2.7% among films, against a bar of 2% and 22% for predicting no change", "least_change_taken_as_resolved": "4%"}, "mean coordination number": {"bar": "missed, with an error in a change of 13% (15% among films), against a bar of 10% and 69% for predicting no change", "least_change_taken_as_resolved": "17%"}}}, "atoms_in_the_cell": {"Al": 26, "O": 63, "Si": 5, "Ti": 7}, "density_g_per_cm3": 3.274, "youngs_modulus_gpa": 158.255, "mean_coordination": 4.658, "mean_bond_length_angstrom": 1.809, "formation_energy_ev_per_atom": -3.209, "static_dielectric_constant": 9.653, "refractive_index": 1.804, "tauc_gap_ev": 4.228, "bulk_modulus_gpa": 127.909, "shear_modulus_gpa": 61.16, "electronic_dielectric_constant": 3.169, "hse06_gap_between_levels_at_gamma_ev": 4.43, "failures": [], "structure_from_the_learned_potential": {"cubic_cell_side_angstrom": 10.346, "positions_angstrom": {"Al": [[0.953, 5.298, 8.056], [1.803, 6.781, 0.035], [4.21, 9.228, 6.087], [3.256, 4.108, 1.455], [10.069, 8.842, 8.264], [9.289, 4.446, 9.891], [3.836, 1.156, 0.898], [1.929, 3.041, 9.422], [2.778, 9.097, 1.996], [8.537, 4.182, 4.208], [7.259, 9.188, 6.701], [0.24, 4.655, 1.914], [2.28, 7.5, 7.099], [6.366, 6.086, 3.313], [4.01, 8.814, 9.464], [4.347, 6.949, 1.162], [5.737, 3.049, 3.276], [0.463, 5.626, 4.927], [3.38, 6.83, 4.192], [6.768, 6.666, 0.004], [5.406, 0.587, 8.301], [2.458, 3.829, 4.028], [9.705, 1.635, 8.784], [7.742, 9.735, 9.717], [10.232, 9.013, 5.574], [5.57, 6.661, 6.2]], "O": [[4.357, 0.269, 9.698], [2.358, 1.58, 6.675], [2.161, 5.613, 4.139], [3.297, 2.803, 0.241], [3.615, 8.617, 7.787], [1.465, 9.252, 3.182], [4.496, 9.677, 1.81], [9.076, 5.131, 5.635], [9.349, 8.087, 2.009], [7.165, 6.455, 6.855], [10.274, 7.415, 4.578], [2.739, 8.312, 0.337], [5.18, 7.644, 10.075], [4.858, 1.616, 2.403], [4.599, 0.495, 6.77], [0.504, 6.29, 1.14], [6.874, 4.451, 3.665], [4.208, 4.008, 2.935], [9.802, 2.115, 7.118], [2.31, 0.538, 1.574], [5.787, 8.424, 6.077], [6.558, 5.321, 9.211], [5.676, 2.322, 4.989], [9.825, 5.048, 3.402], [7.706, 7.024, 3.777], [8.92, 8.641, 6.885], [6.705, 10.169, 3.308], [9.708, 0.99, 2.681], [2.289, 4.017, 7.895], [4.727, 3.465, 8.047], [0.992, 8.806, 7.048], [0.903, 3.681, 5.095], [8.485, 2.505, 4.845], [7.508, 0.406, 5.847], [3.584, 3.653, 5.607], [2.417, 1.89, 4.085], [5.943, 6.299, 1.628], [4.235, 10.265, 4.431], [0.942, 1.68, 9.414], [0.397, 0.402, 5.058], [1.989, 6.62, 8.676], [7.349, 3.908, 7.057], [6.273, 3.096, 0.343], [3.521, 7.54, 2.615], [0.028, 7.891, 9.734], [9.253, 10.264, 8.941], [4.183, 5.852, 6.977], [9.387, 5.31, 8.181], [1.722, 3.806, 2.276], [8.514, 2.903, 9.371], [7.321, 2.22, 2.715], [8.895, 9.317, 4.278], [5.09, 6.354, 4.498], [3.198, 5.68, 0.66], [3.079, 7.964, 5.494], [6.611, 1.789, 7.995], [9.344, 3.621, 1.195], [7.908, 8.096, 10.287], [0.753, 4.415, 9.701], [1.161, 6.108, 6.505], [7.522, 0.655, 0.49], [8.525, 5.91, 0.355], [6.592, 9.582, 8.359]], "Si": [[3.72, 4.309, 7.113], [9.031, 7.857, 3.565], [9.41, 7.296, 0.595], [8.235, 5.277, 6.995], [5.158, 0.114, 3.071]], "Ti": [[8.25, 0.774, 3.814], [0.742, 2.032, 5.908], [1.14, 0.638, 3.116], [7.12, 2.153, 6.176], [6.398, 3.588, 8.886], [3.717, 1.675, 5.491], [7.824, 2.345, 0.956]]}}, "structure_relaxed_by_dft": {"cubic_cell_side_angstrom": 10.348, "positions_angstrom": {"Al": [[0.961, 5.305, 8.059], [1.79, 6.789, 0.031], [4.205, 9.234, 6.088], [3.262, 4.111, 1.455], [10.066, 8.84, 8.261], [9.296, 4.446, 9.891], [3.843, 1.157, 0.901], [1.93, 3.044, 9.423], [2.772, 9.104, 1.994], [8.545, 4.177, 4.202], [7.258, 9.191, 6.698], [0.247, 4.653, 1.916], [2.277, 7.505, 7.099], [6.363, 6.086, 3.311], [4.005, 8.816, 9.465], [4.343, 6.953, 1.159], [5.737, 3.053, 3.29], [0.466, 5.626, 4.926], [3.378, 6.834, 4.19], [6.762, 6.664, 0.003], [5.407, 0.593, 8.304], [2.468, 3.828, 4.028], [9.699, 1.629, 8.785], [7.739, 9.737, 9.723], [10.24, 9.017, 5.572], [5.574, 6.67, 6.198]], "O": [[4.364, 0.272, 9.704], [2.341, 1.594, 6.678], [2.163, 5.613, 4.138], [3.299, 2.805, 0.241], [3.613, 8.627, 7.785], [1.47, 9.256, 3.194], [4.491, 9.688, 1.808], [9.086, 5.119, 5.632], [9.354, 8.09, 2.006], [7.171, 6.455, 6.847], [10.272, 7.414, 4.582], [2.736, 8.315, 0.337], [5.176, 7.647, 10.076], [4.86, 1.621, 2.415], [4.593, 0.502, 6.776], [0.492, 6.284, 1.136], [6.879, 4.453, 3.665], [4.207, 4.01, 2.941], [9.773, 2.102, 7.115], [2.31, 0.545, 1.585], [5.787, 8.434, 6.072], [6.554, 5.325, 9.204], [5.685, 2.33, 5.003], [9.837, 5.045, 3.404], [7.701, 7.032, 3.771], [8.919, 8.65, 6.879], [6.703, 10.169, 3.311], [9.72, 1.009, 2.714], [2.297, 4.022, 7.901], [4.738, 3.446, 8.03], [0.989, 8.803, 7.047], [0.908, 3.672, 5.089], [8.491, 2.502, 4.845], [7.507, 0.405, 5.841], [3.583, 3.657, 5.608], [2.445, 1.891, 4.088], [5.936, 6.287, 1.624], [4.235, 10.267, 4.442], [0.936, 1.685, 9.411], [0.427, 0.39, 5.075], [2.001, 6.623, 8.677], [7.364, 3.902, 7.065], [6.271, 3.089, 0.333], [3.523, 7.548, 2.615], [0.027, 7.879, 9.728], [9.25, 10.262, 8.941], [4.197, 5.855, 6.983], [9.398, 5.302, 8.181], [1.728, 3.802, 2.278], [8.517, 2.905, 9.372], [7.317, 2.223, 2.715], [8.908, 9.329, 4.275], [5.087, 6.356, 4.499], [3.187, 5.687, 0.666], [3.078, 7.965, 5.492], [6.628, 1.782, 8.003], [9.343, 3.624, 1.202], [7.903, 8.095, 10.29], [0.758, 4.415, 9.704], [1.169, 6.104, 6.504], [7.536, 0.657, 0.495], [8.516, 5.901, 0.348], [6.594, 9.59, 8.357]], "Si": [[3.726, 4.313, 7.116], [9.031, 7.863, 3.564], [9.405, 7.291, 0.591], [8.245, 5.279, 6.993], [5.152, 0.114, 3.076]], "Ti": [[8.24, 0.776, 3.819], [0.729, 2.033, 5.912], [1.149, 0.643, 3.126], [7.131, 2.152, 6.193], [6.402, 3.591, 8.885], [3.721, 1.682, 5.505], [7.826, 2.352, 0.963]]}}, "run_times": ["melt and quench on the learned potential PET-MAD-S 1.6 (with VASP's single points, to correct its pressure), 6 runs (101 to 104 atoms): 3,014 to 3,911 s each on 4 vCPUs (Intel Xeon).", "r²SCAN+rVV10 relaxation in VASP, 6 runs (101 to 104 atoms): 348 to 1,207 s each on 16 vCPUs (AMD EPYC, Intel Xeon).", "r²SCAN response to a field in VASP, 4 runs (101 to 104 atoms): 551 to 1,240 s each on 16 vCPUs (AMD EPYC, Intel Xeon).", "r²SCAN+rVV10 force constants in VASP, 4 runs (101 to 104 atoms): 606 to 1,402 s each on 16 vCPUs (AMD EPYC).", "r²SCAN+rVV10 elastic constants in VASP, 6 runs (101 to 104 atoms): 950 to 1,171 s each on 16 vCPUs (AMD EPYC, Intel Xeon).", "HSE06 levels in VASP, 4 runs (101 to 104 atoms): 158 to 214 s each on 16 vCPUs (AMD EPYC).", "r²SCAN optical spectrum in VASP, 4 runs (101 to 104 atoms): 401 to 1,412 s each on 16 vCPUs (AMD EPYC, Intel Xeon)."]}